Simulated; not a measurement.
{"title": "Diffusion of N through ZrSi₂, as an interstitial", "series": ["Light impurities in ZrSi₂, between the sites", "N in silicides, between the sites"], "method": "Plane-wave PAW DFT in VASP 6.6.1, in a neutral periodic cell of the ideal crystal, of fixed size, with no spin–orbit coupling. The supercells have no spin, though PBEsol tested the guest's main structures for a moment. The learned potentials PET-MAD-S 1.6 and PET-OMat-S 1.0 proposed structures and shaped the optimiser's steps, and give none of the values. r²SCAN relaxed them with quicker settings: a coarse 2×2×2 k-mesh, a smearing of 0.2 eV, a cutoff of 400 eV, and softer PAW datasets, some with fewer semicore shells. Those also gave the guest's force constants, by central differences with the host held still. Its final energies are single points at 500 eV, with the recommended or harder datasets, on a 4×4×4 mesh in the coarse mesh's density (Harris's energy), extrapolated from a smearing of 0.1 eV to none. For those each structure was given any symmetry that it had within 0.1 Å, and stretched to those datasets' lattice, which was relaxed at 800 eV. r²SCAN+rVV10, PBEsol and RPBE gave single points at those structures on the coarse mesh, stretched to each one's own lattice (for r²SCAN+rVV10 only to first order, by the pressure), and take r²SCAN's correction for the mesh and its force constants. Each relaxed its own gases and elements.", "search": "Between them the potentials found 29 forms and tried 213 paths. r²SCAN's runs on those that could matter numbered 98 for single points, 5 for relaxations and 12 for searches for saddles. Each new saddle that converged was followed down to its ends. Twenty random cases were searched again, harder and from another seed but with the same potentials. They gave no path that was over 0.02 eV (1%) lower. The guest may push out a host atom that stays near, but the crystal has no other defect. In a real film, grain boundaries are often much faster than the lattice.", "definitions": "A migration barrier is the highest saddle of the lowest path found on which the guest can travel without end in those directions, over its lowest form. Directions are on the conventional cell's three axes. The diffusivity is a lone interstitial's, from harmonic transition-state theory for each hop found, summed over the crystal's network of them. It counts only the guest's own vibrations, and leaves out the host's, tunnelling, recrossing, expansion, melting and changes of phase. The theory fails where a barrier is under a few kT, and an error of 0.1 eV is 0.75 decades at 400 °C. The activation energy and D₀ are those of the tangent to ln D against 1/kT. The permeability is the interstitials' steady flux times a film's thickness, with 1 bar of each named gas on one side and no guest on the other. It assumes a dilute solution, surfaces in equilibrium with the gases, and that no compound of the guest forms, so under a reactive gas it's only a coefficient, to be scaled down to the guest's real activity. A relaxation volume is the defect's swelling of the crystal at a fixed shape: the rise in the cell's pressure times its volume, over the bulk modulus for an even scaling of the perfect crystal. A free crystal's can differ much where the crystal is anisotropic or its atoms shift under pressure, and a small one even in sign. The strain energy is roughly what the even swelling would release, and hasn't been taken off.", "known_errors": "The main method was set against measurements of B, C, N or O in compounds: 1 of its activation energies was off by 8% (0.17 eV too high). That had too few cases for a verdict. Any other quantity here is unchecked. In tests, a still finer mesh moved barriers by up to 0.04 eV (3%) in eight cases, harder datasets at 600 eV by up to 0.01 eV (1%) in six, and a self-consistent density by as much in five. The fine mesh's own correction can be 0.2 eV (about 10%), so the path that the coarse one chose may not be quite the lowest. The cell's size wasn't tested. Relaxation volumes come from the coarse mesh, and were up to 12% off for five interstitials, and probably about 20% for copper's vacancy, though one doubtful test gave 50%. A hop that seemed to lie well under the highest had only one single point, which can miss its top.", "doubts": ["Some of these results are doubtful; see the notes after them."], "host": {"name": "ZrSi₂", "structure": "ZrSi₂ type (C49)", "space_group": "Cmcm (63)", "r²SCAN lattice constants, Å": [3.688, 14.867, 3.666], "r²SCAN bulk modulus, under a uniform stretch with no relaxation, GPa": 136, "supercell": "120 sites, about 14 Å or more from their images", "formation energy, eV per atom": {"r²SCAN": -0.66, "r²SCAN+rVV10": -0.68, "PBEsol": -0.76, "RPBE": -0.63}, "r²SCAN mean Bader charges, e": {"Zr": 1.41, "Si": -0.71}}, "traps": "In r²SCAN, the Si vacancy binds this guest by 0.94 eV. In r²SCAN, the Zr vacancy binds this guest by 1.50 eV. With vacancies in equilibrium, r²SCAN has at most about 10^-1 of the guests as interstitials at 400 °C. So a measured diffusivity would be that much lower, unless the guest moves faster with vacancies, which wasn't calculated. Such traps lower the effective diffusivity, but not the steady permeation by interstitials.", "values": {"migration barrier within the (0 1 0) plane, eV": {"static": {"r²SCAN": 0.66, "r²SCAN+rVV10": 0.68, "PBEsol": 0.69, "RPBE": 0.66}, "with zero-point energies": {"r²SCAN": 0.63, "r²SCAN+rVV10": 0.65, "PBEsol": 0.67, "RPBE": 0.63}}, "migration barrier in all three dimensions, eV": {"static": {"r²SCAN": 1.15, "r²SCAN+rVV10": 1.17, "PBEsol": 1.14, "RPBE": 1.09}, "with zero-point energies": {"r²SCAN": 1.12, "r²SCAN+rVV10": 1.14, "PBEsol": 1.11, "RPBE": 1.06}}, "agreement": "r²SCAN, r²SCAN+rVV10, PBEsol and RPBE put the lowest static barrier from 0.66 to 0.69 eV, a spread of 5% of r²SCAN's value.", "diffusivity in the fastest direction": {"direction, in r²SCAN at 400 °C": "along [0 0 1]", "log₁₀ D, with D in m²/s": {"100 °C": {"r²SCAN": -15.2, "r²SCAN+rVV10": -15.4, "PBEsol": -15.4, "RPBE": -15.1}, "400 °C": {"r²SCAN": -11.2, "r²SCAN+rVV10": -11.3, "PBEsol": -11.3, "RPBE": -11.1}, "800 °C": {"r²SCAN": -9.3, "r²SCAN+rVV10": -9.4, "PBEsol": -9.4, "RPBE": -9.3}}, "activation energy at 400 °C, eV": {"r²SCAN": 0.67, "r²SCAN+rVV10": 0.68, "PBEsol": 0.68, "RPBE": 0.66}, "log₁₀ D₀ at 400 °C, with D₀ in m²/s": {"r²SCAN": -6.2, "r²SCAN+rVV10": -6.2, "PBEsol": -6.2, "RPBE": -6.1}}, "diffusivity in the slowest direction": {"direction, in r²SCAN at 400 °C": "along [0 1 0]", "log₁₀ D, with D in m²/s": {"100 °C": {"r²SCAN": -21.3, "r²SCAN+rVV10": -21.5, "PBEsol": -21.3, "RPBE": -20.4}, "400 °C": {"r²SCAN": -14.6, "r²SCAN+rVV10": -14.7, "PBEsol": -14.6, "RPBE": -14.1}, "800 °C": {"r²SCAN": -11.6, "r²SCAN+rVV10": -11.7, "PBEsol": -11.6, "RPBE": -11.3}}, "activation energy at 400 °C, eV": {"r²SCAN": 1.09, "r²SCAN+rVV10": 1.1, "PBEsol": 1.1, "RPBE": 1.02}, "log₁₀ D₀ at 400 °C, with D₀ in m²/s": {"r²SCAN": -6.5, "r²SCAN+rVV10": -6.5, "PBEsol": -6.4, "RPBE": -6.4}}, "log₁₀ of the permeability in the fastest direction, in atoms m⁻¹ s⁻¹": {"under N₂": {"100 °C": {"r²SCAN": -7.4, "r²SCAN+rVV10": -6.4, "PBEsol": -6.9, "RPBE": -12.5}, "400 °C": {"r²SCAN": 3.9, "r²SCAN+rVV10": 4.5, "PBEsol": 4.3, "RPBE": 1.1}, "800 °C": {"r²SCAN": 9.3, "r²SCAN+rVV10": 9.6, "PBEsol": 9.5, "RPBE": 7.5}}, "under NH₃ and H₂": {"100 °C": {"r²SCAN": -10.7, "r²SCAN+rVV10": -9.8, "PBEsol": -13.4, "RPBE": -13.6}, "400 °C": {"r²SCAN": 4.6, "r²SCAN+rVV10": 5.2, "PBEsol": 3.2, "RPBE": 3.1}, "800 °C": {"r²SCAN": 12.0, "r²SCAN+rVV10": 12.4, "PBEsol": 11.1, "RPBE": 11.0}}}}, "the lowest form, in r²SCAN": {"form": "The guest lies 1.63 Å from the nearest site, which is one of Si.", "guest's nearest atoms' distances, Å": {"Si": [1.75, 2.01, 2.01], "Zr": [2.16, 2.16]}, "guest's Bader charge, e": -2.17, "guest's Bader volume, Å³": 11.6, "quanta of the guest's vibrations, meV": [35, 80, 82], "relaxation volume, Å³": 10.5, "strain energy of the fixed cell, eV": 0.02, "atoms around the guest (x y z from it, Å)": "Si 0.00 -1.75 0.00; Si 0.00 1.16 -1.64; Si 0.00 1.16 1.64; Zr 2.10 0.50 0.00; Zr -2.10 0.50 0.00; Si 0.00 2.91 0.00; Si 1.93 -1.67 -1.85; Si 1.93 -1.67 1.85; Si -1.93 -1.67 -1.85; Si -1.93 -1.67 1.85"}, "the highest saddle for travel within the (0 1 0) plane, in r²SCAN": {"on a hop in which": "the guest moves 0.98 Å", "form": "The guest lies 1.31 Å from the nearest site, which is one of Si.", "guest's nearest atoms' distances, Å": {"Si": [1.68, 1.69], "Zr": [2.16]}, "guest's Bader charge, e": -2.16, "guest's Bader volume, Å³": 12.9, "quanta of the guest's vibrations across the path, meV": [33, 112], "relaxation volume, Å³": 11.3, "strain energy of the fixed cell, eV": 0.03, "atoms around the guest (x y z from it, Å)": "Si 0.78 -0.33 -1.45; Si -1.42 -0.31 0.85; Zr 0.73 1.88 0.78; Si 2.67 -0.24 0.83; Si 0.77 -0.26 2.69; Zr -1.14 -2.37 -1.09; Si -1.12 2.72 -1.08; Si -1.15 -0.22 -2.95; Si -3.00 -0.23 -1.07; Si 0.71 -3.16 0.76"}, "path": {"about": "These hops can be repeated without end, with any steps between forms that differ by under 0.35 Å, which are taken to have no barrier and aren't listed. Energies here are r²SCAN's with the quicker settings, which can be 0.1 eV or more off, over form A, which is the lowest. A form with no energy wasn't fully relaxed in DFT, and its shape may be a learned potential's. A is in none of these hops, so the barrier includes their forms' height over it, and reaching them from A may cost more.", "forms": {"A": {"energy, eV": 0.0, "form": "The guest lies 1.63 Å from the nearest site, which is one of Si.", "guest's nearest atoms' distances, Å": {"Si": [1.75, 2.01, 2.01], "Zr": [2.16, 2.16]}}, "B": {"energy, eV": null, "form": "The guest lies 1.14 Å from the nearest site, which is one of Si.", "guest's nearest atoms' distances, Å": {"Si": [1.73, 1.88, 1.88], "Zr": [2.13]}}, "C": {"energy, eV": null, "form": "The guest lies 1.3 Å from the nearest site, which is one of Si.", "guest's nearest atoms' distances, Å": {"Si": [1.68, 1.68]}}}, "hops": [{"from": "B", "to": "C", "in which": "the guest moves 0.98 Å", "top, eV": 0.66}, {"from": "C", "to": "B", "in which": "the guest moves 0.98 Å", "top, eV": 0.66}]}, "notes_on_the_results": {"doubts": ["The hop that limits travel in all three dimensions has no final energy, so that barrier is rougher.", "The barrier of a further direction rests on a hop that DFT checked only by single points, as no descent from a saddle confirmed it. No path was found without that hop."]}, "run_times": ["a perfect crystal, relaxed in r²SCAN in VASP, 4 runs (2 to 6 atoms): 74 to 1,151 s each on 32 vCPUs (AMD EPYC, Intel Xeon).", "a perfect crystal, relaxed in PBEsol in VASP, 3 runs (2 to 6 atoms): 35 to 1,003 s each on 32 vCPUs (AMD EPYC).", "a perfect crystal, relaxed in RPBE in VASP, 3 runs (2 to 6 atoms): 33 to 723 s each on 32 vCPUs (AMD EPYC, Intel Xeon).", "a perfect crystal, relaxed in r²SCAN+rVV10 in VASP, 3 runs (2 to 6 atoms): 77 to 1,486 s each on 32 vCPUs (AMD EPYC).", "a reference gas, relaxed in r²SCAN in VASP, with its vibrations, 3 runs (2 to 4 atoms): 197 to 542 s each on 16 vCPUs (AMD EPYC).", "a reference gas, relaxed in PBEsol in VASP, with its vibrations, 3 runs (2 to 4 atoms): 131 to 211 s each on 16 vCPUs (AMD EPYC).", "a reference gas, relaxed in RPBE in VASP, with its vibrations, 3 runs (2 to 4 atoms): 90 to 210 s each on 16 vCPUs (AMD EPYC).", "a reference gas, relaxed in r²SCAN+rVV10 in VASP, with its vibrations, 3 runs (2 to 4 atoms): 550 to 1,448 s each on 16 vCPUs (AMD EPYC).", "single points in r²SCAN and r²SCAN+rVV10 in VASP, with Bader charges by critic2, and r²SCAN's levels on the fine mesh, 10 runs (120 to 121 atoms): 3,126 to 8,940 s each on 32 vCPUs (AMD EPYC, Intel Xeon).", "a PBEsol single point in VASP, on the coarse mesh, 10 runs (120 to 121 atoms): 698 to 1,309 s each on 16 vCPUs (AMD EPYC, Intel Xeon).", "a RPBE single point in VASP, on the coarse mesh, 10 runs (120 to 121 atoms): 908 to 1,303 s each on 16 vCPUs (AMD EPYC, Intel Xeon).", "a search for forms and paths with the learned potential PET-MAD-S 1.6, which only proposes structures (121 atoms): 2,556 s on 8 vCPUs (AMD EPYC).", "a search for forms and paths with the learned potential PET-OMat-S 1.0, which only proposes structures (121 atoms): 2,506 s on 8 vCPUs (AMD EPYC).", "the choice of the next runs, with any further paths from the learned potential PET-MAD-S 1.6, 15 runs: 2 to 353 s each on 4 vCPUs (AMD EPYC, Intel Xeon).", "a r²SCAN single point in VASP, to screen a proposed structure, 98 runs (121 atoms): 664 to 2,113 s each on 16 vCPUs (AMD EPYC, Intel Xeon).", "a r²SCAN relaxation in VASP, with the guest's force constants, 5 runs (121 atoms): 2,208 to 3,912 s each on 32 vCPUs (AMD EPYC, Intel Xeon).", "a r²SCAN search for a saddle in VASP, with the guest's force constants and a descent to its ends, 9 runs (121 atoms): 1,673 to 21,456 s each on 32 vCPUs (AMD EPYC).", "a r²SCAN search for a saddle in VASP, from an elastic band, with the guest's force constants and a descent to its ends, 3 runs (121 atoms): 8,442 to 38,372 s each on 32 vCPUs (AMD EPYC).", "PBEsol single points in VASP, with and without spin, 2 runs (121 atoms): 2,051 to 2,182 s each on 16 vCPUs (AMD EPYC)."]}